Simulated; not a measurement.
{"formula": "La3Rh8In", "space_group": "R3m", "property": "Bader charges", "method": {"name": "r²SCAN, with Bader's analysis of the density", "program": "our DFT code", "known_error": "In our tests on over 100 crystals, our DFT code's and VASP's mean charges of an element differed by 0.01 e in the median, and by about 0.3 e at most, in perchlorates, where our DFT code's match a calculation with all the electrons."}, "notes": ["Sites are numbered by element in the order of the structure's list, and are given only where an element's atoms differ by 0.05 e or more.", "A Bader charge is not an oxidation state: in a salt it's usually smaller, and in an alloy it also counts how the atoms share the space.", "Our own script averages the atoms' charges, and gives any maximum of the density on a bond between two like atoms of a non-metal or metalloid to those atoms.", "Electrons between the atoms, as in an electride, count as an atom's unless the density has a maximum there."], "structure": {"cell": {"a": 5.366, "c": 26.389}, "sites": [["La", "3a", 0, 0, 0], ["La", "3a", 0, 0, 0.127], ["La", "3a", 0, 0, 0.5055], ["Rh", "3a", 0, 0, 0.3143], ["Rh", "3a", 0, 0, 0.8146], ["Rh", "9b", 0.1663, 0.8337, 0.8999], ["Rh", "9b", 0.1679, 0.8321, 0.3965], ["In", "3a", 0, 0, 0.6286]], "relaxed_in": "r²SCAN", "starting_structure": "a calculated one from the Alexandria database"}, "values": {"mean_charges_e": {"La": 1.4, "Rh": -0.58, "In": 0.49}, "charges_of_unlike_sites_e": {"Rh1": -0.5, "Rh2": -0.67, "Rh3": -0.56, "Rh4": -0.6}, "mean_basin_volumes_Å3": {"La": 19.3, "Rh": 17.9, "In": 18.4}}, "ground_state": {"method": "r²SCAN", "program": "our DFT code", "energy_above_hull_meV_per_atom": 52, "magnetic_order": "none"}, "run_times": {"this_property": ["Our DFT code, r²SCAN single point with Bader charges (12 atoms, 500 k-points): 69 s on 4 vCPUs (AMD EPYC)."]}}